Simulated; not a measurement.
{"formula": "Ba5Fe3F19", "space_group": "I4/m", "property": "orbital make-up of the electronic states", "method": {"name": "r²SCAN+U (U = 2.5 eV on Fe), with Löwdin's projections of the states", "program": "our DFT code", "known_error": "In our tests on eleven compounds of Cr to Ni, VASP's U, which acts on other orbitals than our DFT code's, gave the d states 1 to 9 points more of the valence edge, in one made the lowest empty state another band's, and moved the d states' centre up by up to 0.4 eV and the anion's p down by up to 0.6 in the five where those were compared, while another choice of orbitals often changes a share by 10 to 60% of itself."}, "notes": ["Our DFT code projects the states on free atoms' orbitals, made orthogonal by Löwdin's method, and our own script averages over energy, so counts and shares are approximate.", "A shell's centre is the mean energy of the middle 80% of its filled states, over all its element's atoms, and its marks are the means around their 10% and 90% points. Its count includes its share of the bonds, so a formally empty shell has one too.", "What a shell has below the lowest energy that is counted, as in the 2s bands of N, O and F, is left out, so its count can be short.", "Energies are from the valence-band top, and states are counted down to −12 eV, or −17 for Ba 5p. A shell may have gaps between its marks, so its centre is a mean and needn't be a level. Weight in a distant band can pull a mark far out, and the centre too.", "The U lowers the filled states of the shell that it acts on and raises the empty ones, so these figures depend on its size.", "The shares of the highest filled and the lowest empty state are means over any states that are degenerate with them. Those within 0.3 eV can differ, since a flatter band nearby can outweigh that state.", "The rest of the states lies in shells that aren't named, such as most elements' outer s, or in no orbital, as between the atoms. Most metals' empty p shells aren't projected on, so their neighbours' counts and shares take in part of that weight.", "The empty d shell of Ba is projected on for the shares, and not for the counts.", "The d shell of Ba is wide enough to take in part of the neighbours' states, so its weight in the filled states can be too high.", "These states are calculated without spin–orbit coupling, which would split Ba 5p.", "The remaining notes are on the crystal's structure and ground state.", "In our tests on five chlorides and bromides, the gap in r²SCAN with a U was up to 1.5 eV too narrow. We have tested no fluoride, whose gap may be several eV too narrow.", "r²SCAN+U can choose the wrong magnetic order, or give one to a crystal that really has none."], "caution": "The crystal's structure or ground state is in some doubt; see the notes after the results.", "values": {"filled_shells": {"Ba 5p": {"electrons_per_atom": 5.9, "centre_eV": -9.12, "lower_mark_eV": -9.3, "upper_mark_eV": -8.0}, "Fe 3d": {"electrons_per_atom": 5.5, "centre_eV": -5.08, "lower_mark_eV": -6.4, "upper_mark_eV": -1.3}, "F 2p": {"electrons_per_atom": 5.8, "centre_eV": -2.02, "lower_mark_eV": -4.0, "upper_mark_eV": -0.7}}, "shares_within_0.3_eV_of_the_valence_band_top_percent": {"F 2p": 75, "Fe 3d": 22, "Ba 5d": 1, "the rest": 3}, "shares_within_0.3_eV_of_the_conduction_band_bottom_percent": {"Fe 3d": 92, "F 2p": 8}, "shares_of_the_highest_filled_state_percent": {"F 2p": 77, "Fe 3d": 20, "Ba 5d": 1, "the rest": 3}, "shares_of_the_lowest_empty_state_percent": {"Fe 3d": 92, "F 2p": 7}}, "structure": {"cell": {"a": 14.827, "c": 7.717}, "sites": [["Ba", "4d", 0, 0.5, 0.25], ["Ba", "8h", 0.0535, 0.2158, 0], ["Ba", "8h", 0.2554, 0.4241, 0], ["Fe", "4e", 0, 0, 0.2517], ["Fe", "8h", 0.1779, 0.6589, 0], ["F", "2a", 0, 0, 0], ["F", "2b", 0, 0, 0.5], ["F", "8h", 0.0757, 0.3825, 0], ["F", "8h", 0.1152, 0.5442, 0], ["F", "8h", 0.2308, 0.2451, 0], ["F", "16i", 0.0531, 0.8821, 0.2353], ["F", "16i", 0.0905, 0.6977, 0.1743], ["F", "16i", 0.1025, 0.243, 0.3309]], "relaxed_in": "r²SCAN+U (U = 2.5 eV on Fe)", "starting_structure": "a guess, made by putting other elements into another crystal's structure, and relaxing or resizing it with learned potentials"}, "ground_state": {"method": "r²SCAN+U", "program": "our DFT code", "energy_above_hull_meV_per_atom": 0, "magnetic_order": "antiferromagnetic", "kind_of_order_is_decided_in_this_method": false}, "notes_on_the_results": {"notes": ["The highest energy at which Ba 5p holds most of the states is −8.83 eV, and the next band begins 1.35 eV above that.", "The remaining notes are on the crystal's structure and ground state.", "The magnetic order is undecided, since the lowest states are too close to rank with confidence."]}, "run_times": {"this_property": ["Our DFT code, r²SCAN+U single point with density of states, 2 runs (54 atoms, 4×4×4 k-mesh, 8×8×8 k-mesh for the density of states, spin-polarised): 32 min each on 16 vCPUs (AMD EPYC).", "Of these, the runs added for the analysis of the shells (methods run: r²SCAN+U) used 8.6 vCPU-hours.", "Of these, the runs added for the analysis of the band edges (methods run: r²SCAN+U) used 8.6 vCPU-hours.", "A calculation may also rest on runs that weren't added for it."]}}